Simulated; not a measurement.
{"formula": "KPuSe2", "space_group": "R-3m", "property": "band gap", "method": {"name": "HSE06, without phonons or spin–orbit coupling", "program": "dft", "known_error": "We have no test on such magnets, and in our tests on four magnetic dioxides of actinides HSE06 missed the measured gap by 0.3 eV on average."}, "notes": ["The least direct gap is taken within one spin.", "HSE06 with spin–orbit coupling isn't set up here for magnets.", "Spin–orbit coupling, which is left out, splits a partly filled f shell, and may change this gap markedly.", "Coordinates of k are in the reciprocal axes of the conventional cell.", "The remaining notes are on the crystal's structure and ground state.", "A partly filled 5f shell has several states in r²SCAN, and a calculation can end in one that is up to 0.1 eV per atom above the lowest, with another gap and another ranking of the magnetic orders.", "r²SCAN puts the filled 5f levels of plutonium too high and the empty ones too low, so the real gap may be much wider than r²SCAN's.", "r²SCAN+rVV10 can choose the wrong magnetic order, or give one to a crystal that really has none."], "caution": "The crystal's structure or ground state is in some doubt; see the notes after the results.", "values": {"band_gap_eV": 1.62, "gap_type": "indirect", "valence_top_at": "Γ", "conduction_bottom_at": "zone-boundary point k = (0, 0.5, 1)", "least_direct_gap_eV": 2.38, "least_direct_gap_at": "zone-boundary point k = (0, 0.5, 1)", "band_gap_with_spin_orbit_eV": null}, "structure": {"cell": {"a": 4.303, "c": 22.486}, "sites": [["K", "3a", 0, 0, 0], ["Pu", "3b", 0, 0, 0.5], ["Se", "6c", 0, 0, 0.2367]], "relaxed_in": "r²SCAN+rVV10", "starting_structure": "a calculated one from the Alexandria database"}, "ground_state": {"method": "r²SCAN+rVV10", "program": "dft", "energy_above_hull_meV_per_atom": 0, "band_gap_eV": 0.29, "band_gap_with_spin_orbit_eV": 0.33, "magnetic_order": "ferromagnetic", "kind_of_order_is_decided_in_this_method": false}, "notes_on_the_results": {"notes": ["Both edges belong to the majority spin.", "The remaining notes are on the crystal's structure and ground state.", "The ground state's moments on plutonium are the spins alone, without the orbital moments that spin–orbit coupling brings. The real moments on plutonium, and their order, may be quite different, or they may vanish.", "The magnetic order is undecided, since the lowest states are too close to rank with confidence.", "A distortion to a lower symmetry strains the crystal by up to 0.8%, which is averaged out in the structure that is given."]}, "run_times": {"this_property": ["HSE06 single point with band energies, 2 runs (4 atoms, 64 k-points, bands at 6 k-points, spin-polarised): 2.4 to 13 min each on 16 vCPUs (Intel Xeon).", "PBEsol+U single point, 2 runs (4 atoms, 24 k-points, spin-polarised): 9 to 17 s each on 4 vCPUs (Intel Xeon).", "PBEsol+U search for the lowest filling of the orbitals (4 atoms, 24 k-points, spin-polarised, light settings): 55 s on 4 vCPUs (Intel Xeon).", "Together these used 4.1 vCPU-hours."]}}